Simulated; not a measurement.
{"formula": "V2F7", "space_group": "C2/c", "property": "refractive index and optical absorption", "method": {"name": "r²SCAN+U by independent particles, moved to HSE06's gap, without excitons, local fields, phonons or spin–orbit coupling", "program": "dft", "known_error": "We have no test on magnets, and in our tests on 54 other crystals with direct gaps over 1.2 eV, it missed the refractive index measured below the gap by 3% on average."}, "notes": ["The onsets share the error of HSE06's gap. In our tests on 44 magnetic insulators of 3d metals, HSE06 missed the measured gap, mostly an edge of absorption, by 0.7 eV on average, and was usually too wide.", "Coordinates of k are in the reciprocal axes of the conventional cell.", "The remaining notes are on the crystal's structure and ground state.", "In our tests on five chlorides and bromides, the gap in r²SCAN with a U was up to 1.5 eV too narrow. We have tested no fluoride, whose gap may be several eV too narrow.", "r²SCAN+U can choose the wrong magnetic order, or give one to a crystal that really has none.", "With a U, an order of the d orbitals can distort a crystal far more than it really does."], "caution": "Some of these results are doubtful; see the notes after them.", "structure": {"cell": {"a": 12.975, "b": 6.544, "c": 7.307, "beta": 123.98}, "sites": [["V", "4a", 0, 0, 0], ["V", "4c", 0.25, 0.25, 0], ["F", "4e", 0, 0.0992, 0.25], ["F", "8f", 0.1229, 0.2018, 0.0545], ["F", "8f", 0.1312, 0.1923, 0.6933], ["F", "8f", 0.2098, 0.4932, 0.4532]], "relaxed_in": "r²SCAN+U (U = 1 eV on V)", "starting_structure": "a calculated one from the Materials Project"}, "values": {"refractive_index_at_long_wavelengths": 1.59, "electronic_permittivity": 2.51, "refractive_index_at_589_nm": 1.62, "refractive_index_at_589_nm_by_polarisation": {"nearly perpendicular to the ab plane": 1.55, "at 9° from a": 1.62, "along b": 1.7}, "birefringence_at_long_wavelengths": 0.136, "birefringence_at_589_nm": 0.149, "abbe_number": 16, "onset_of_direct_absorption_at_1_per_μm_eV": 3.04, "onset_above_band_gap_eV": 0.02, "onset_of_direct_absorption_at_10_per_μm_eV": 3.06, "direct_absorption_at_589_nm_per_μm": 0, "efficiency_of_an_ideal_solar_cell_0.5_μm_thick_by_direct_absorption_percent": 2.1}, "ground_state": {"method": "r²SCAN+U", "program": "dft", "energy_above_hull_meV_per_atom": 7, "magnetic_order": "antiferromagnetic"}, "notes_on_the_results": {"notes": ["Every transition is moved up by 1.62 eV, which makes the least direct gap 3.04 eV, as in HSE06. The band gap in HSE06 is 3.02 eV, and without phonons nothing is absorbed between the two.", "The transition across r²SCAN+U's least direct gap, at the zone-boundary point k = (0.5, 0.5, 0), is forbidden or nearly so: its Kane energy 2|p|²/m is under 0.01 eV. No transition at that point up to 3.0 eV higher has a mean Kane energy of 1 eV. But absorption is strong just above that gap, so the transition across the least direct gap doesn't describe the edge.", "Some polarisation reaches 1 per μm at 3.04 eV, and each has done so by 3.52 eV. But they don't all reach it at once until 4.52 eV.", "Up to 10 eV, the mean ε₂, smoothed, has peaks of 0.41 at 4.2 eV, 0.42 at 5.2 eV, 3.7 at 6.5 eV and 3.0 at 7.4 eV.", "Sunlight (AM1.5G) offers 1.8 mA/cm² above the band gap of 3.02 eV, of which a film 500 nm thick on a mirror, with no reflection at its front, absorbs 0.8. With only the radiative loss of a perfect absorber with that gap, a film's efficiency would be 2.1%. That is as uncertain as the absorption near the edge.", "The shift exceeds the gap that it corrects, so the strength of the absorption near the edge is uncertain. Where that absorption is strong, the index is uncertain too, even at long wavelengths. In a magnet one shift for all transitions is crude, and those within an ion's own shell, which colour many such crystals, are missing.", "The remaining notes are on the crystal's structure and ground state.", "The crystal's relaxation began in space group Imma with 18 atoms in the primitive cell, and didn't keep that symmetry."]}, "run_times": {"this_property": ["HSE06 single point with band energies (18 atoms, 30 k-points, bands at 5 k-points, spin-polarised): 91 s on 16 vCPUs (Intel Xeon Platinum 8259CL).", "r²SCAN+U single point with independent-particle optics, 2 runs (18 atoms, 144 k-points, spin-polarised): 82 s (1 k-point for the optics, 44 empty bands) and 17 min (75 empty bands) on 16 vCPUs (AMD EPYC).", "Together these used 5.3 vCPU-hours."]}}